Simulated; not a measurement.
{"formula": "CaMgPtSn", "space_group": "Amm2", "property": "Mössbauer parameters", "of": {"nucleus": "119Sn"}, "method": {"name": "r²SCAN", "program": "dft", "known_error": "In our tests its isomer shifts missed 27 measured ones by 0.12 mm/s on average, and its splittings were typically a quarter off, and too large for tin(II)."}, "notes": ["The parameters are for atoms at rest. Velocities are for the γ ray of 23.87 keV. The splitting has the sign of eQVzz, for the excited level's tabulated quadrupole moment Q of −132 mb (Stone, IAEA, INDC(NDS)-0833, 2021).", "The isomer shift is against CaSnO₃ or SnO₂, from the density at the nucleus by a straight line that is fitted to the measured shifts of 27 sites. How well it ranks similar crystals hasn't been tested.", "Spin–orbit coupling is left out, which can move the gradients at and beside Pt and Sn. In our tests it moved some heavy elements' by next to nothing, and Bi's in Bi₂Se₃ by over half."], "structure": {"cell": {"a": 7.894, "b": 4.355, "c": 10.407}, "sites": [["Ca", "2a", 0, 0, 0], ["Ca", "2b", 0.5, 0, 0.1296], ["Mg", "4c", 0.1956, 0, 0.7183], ["Pt", "2a", 0, 0, 0.2805], ["Pt", "2b", 0.5, 0, 0.8466], ["Sn", "4c", 0.2998, 0, 0.4153]], "relaxed_in": "r²SCAN", "starting_structure": "a calculated one from the Open Quantum Materials Database"}, "values": {"sites": {"Sn": {"isomer_shift_mm_per_s": 1.77, "quadrupole_splitting_mm_per_s": 0.6, "Vzz_1e21_V_per_m2": -7.16, "asymmetry": 0.19, "Vzz_axis": "along b"}}}, "ground_state": {"method": "r²SCAN", "program": "dft", "energy_above_hull_meV_per_atom": 31, "magnetic_order": "none"}, "notes_on_the_results": {"notes": ["By Löwdin's projections, Sn's valence shell holds 1.50 s and 3.28 p electrons, of which the p orbital along the axis of Vzz holds 1.15 electrons, and the two across it 1.07 each on average. These counts move charge from anions to cations, so they compare only between sites with like neighbours, and to about 0.03 electron. In our tests an imbalance of under 0.2 electron followed the gradient poorly. In a few test crystals an s electron was worth about +3.6 mm/s of shift, and a p electron −0.4.", "The remaining notes are on the crystal's structure and ground state.", "The crystal lies 31 meV per atom above another structure of this formula, one from OQMD in space group Cmc2_1."]}, "run_times": {"this_property": ["r²SCAN single point with electric field gradients, 2 runs (8 atoms): 13 s (1,024 k-points) and 35 s (2,240 k-points) on 16 vCPUs.", "r²SCAN single point (8 atoms, 540 k-points): 63 s on 4 vCPUs (Intel Xeon).", "Together these used 17 vCPU-minutes."]}}